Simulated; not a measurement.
{"formula": "AgFe2I6Cl2", "space_group": "P-3", "property": "magnetic ground state among collinear orders", "method": {"name": "r²SCAN+U+rVV10 (U = 2.5 eV on Fe)", "program": "dft", "known_error": "On oxides and halides with a U in our tests, it told rightly whether a magnet has a net moment or is an antiferromagnet in 158 of 184, missed measured ordered moments by 0.3 μB on average, and gave an order to 10 of 11 that really have none. Its competing phases and elements may have used any of our builds. Put on one zero, their energies agreed within 0.13 meV per atom in nine of ten, but about one magnetic run in fifty ended in another state."}, "notes": ["The moments are spins alone, and a site's is that within a sphere whose radius is about 0.4 of its atom's shortest bond.", "The values with spin–orbit coupling rest on a further run, with no atom moved and the spins started along c. All the others leave it out.", "The polarisation is averaged over about 0.1 eV."], "caution": "Some of these results are doubtful; see the notes after them.", "values": {"magnetic_order": "ferromagnetic", "kind_of_order_is_decided_in_this_method": false, "net_moment_μB_per_formula_unit": 9.0, "magnetisation_T": 0.25, "site_moments_μB": {"Ag": -0.09, "Fe": 3.68, "I": 0.05, "Cl": 0.17}, "spin_polarisation_at_fermi_level_percent": 100, "whole_band_gap_of_the_insulating_spin_eV": 1.43, "with_spin_orbit": {"sizes_of_spin_moments_μB": {"Fe": 3.66, "Cl": 0.17}, "net_spin_moment_μB_per_formula_unit": 9.03}, "without_it_on_the_same_k_points": {"sizes_of_spin_moments_μB": {"Fe": 3.68, "Cl": 0.17}, "net_spin_moment_μB_per_formula_unit": 9.0}, "list_of_orders": [{"order": "parallel spins", "energy_meV_per_magnetic_atom": 0}, {"order": "spins opposed in all of the Fe–Fe pairs at 5.97 Å and none at 6.62 Å", "energy_meV_per_magnetic_atom": 2.2}, {"order": "spins opposed in 1/6 of the Fe–Fe pairs at 5.97 Å and 1/3 at 6.62 Å", "energy_meV_per_magnetic_atom": 24}, {"order": "spins opposed in 2/3 of the Fe–Fe pairs at 5.97 Å and 2/3 at 6.62 Å", "energy_meV_per_magnetic_atom": 28}]}, "structure": {"cell": {"a": 7.066, "c": 9.573}, "sites": [["Ag", "1a", 0, 0, 0], ["Fe", "2d", "1/3", "2/3", 0.2722], ["I", "6g", 0.0137, 0.3399, 0.8173], ["Cl", "2d", "1/3", "2/3", 0.4968]], "relaxed_in": "r²SCAN+U+rVV10 (U = 2.5 eV on Fe)", "starting_structure": "a calculated one from the Alexandria database"}, "ground_state": {"method": "r²SCAN+U+rVV10", "program": "dft", "energy_above_hull_meV_per_atom": 170}, "notes_on_the_results": {"notes": ["By their coarse meshes of k-points, the list's energies can be several meV off.", "The magnetic order is undecided, since the lowest states are too close to rank with confidence. One of them has opposed spins and no net moment, and the values are for another.", "This is the lowest state found from 14 collinear starts. The list's distances and energies, per Fe, are from rougher runs with fewer k-points, on the structure relaxed from parallel spins. With the two compared states relaxed and with the full k-points, the best other state lies 2.7 meV per Fe higher. The list leaves out further states, from +29 up.", "The Fe ions lie on a symmetry axis and, by a rough count from the net moment, may have their d level partly filled. Uniform strains that split it led to no clearly lower state, but no run started from a Jahn–Teller distortion that alternates from ion to ion. So r²SCAN+U+rVV10 could have missed a gap that needs such a distortion, or an order of the orbitals or charges.", "The electrons with a U may settle in several states, and this is the lowest that a search found in this cell.", "The ground state's Fermi level lies about 0.2 eV below a gap of about 1.0 eV, with 1 hole between them for every 11 atoms. It is a half-metal, with its gap in the minority spin.", "The crystal comes out as a metal with its U, which suits insulators: a U favours moments, and an order of charges or orbitals that would open a gap can be missed."]}}